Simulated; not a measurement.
{"material": "amorphous Ta₀.₆Si₀.₄O₂.₃ on Si₃Ge", "family": "amorphous insulators on silicon, germanium and other cubic channels", "design": {"channel": "Si3Ge", "host": "Ta", "guest": "Si", "share": 0.4, "nitrogen": 0}, "what": "one cell of amorphous Ta₀.₆Si₀.₄O₂.₃", "formula": "Ta18O69Si12", "method": "Quenched from the melt with the learned potential PET-MAD, which also gave the vibrations, and relaxed with its cell in r²SCAN (our DFT code). The gap with vibrations is from one snapshot, so its difference from the gap at rest is noisy. A gap is at Γ. It passes over one filled level for every 20 anions, and up to as many empty ones that are spread over fewer than ten atoms. The optical permittivity is from r²SCAN in VASP.", "check_against_measurements": {"summary": "This method failed its check, against internal photoemission from one group on 12 channels and photoemission from seven groups on silicon. Between channels, a change in the insulator's conduction edge over the channel's valence edge was 0.68 eV off (root mean square), where 0.5 was allowed and predicting no change gives 0.70. A change of insulator was 0.69 eV off for electrons, against 0.64, and 0.87 for holes, against 0.92. Without silica, both were about twice as far off as predicting no change. Against internal photoemission, the conduction edges of insulators other than silica lay 0.5 eV too low on silicon, on average, and 0.5 eV too high on germanium. Barriers for holes were 0.7 eV too high on average, and Al₂O₃'s and HfO₂'s on silicon 0.9 to 2.3 eV too high. Nine of the alloy channels weren't compared, SiGe among them. The channel's gap, which the barrier for electrons subtracts, is unchecked, as are the density, the permittivity and the bonds.", "properties": {}}, "caveats": ["By our own rule, a cell is partly crystallised if its cations' strongest Bragg peak is over half a perfect crystal's. Glassy ones have 0.15 to 0.4 of it, and some lie between.", "The hybrid's gaps of these glasses can miss those of real films by about 2 eV either way. Silica's is 9.9 eV against a measured 8.9 (Afanas'ev and Stesmans, 2000)."], "quench_ps": 13.8, "partly_crystallised": false, "density_g_cm3": 4.964, "optical_permittivity_zz": 3.096, "gap_ev": {"r2scan": 4.157, "hse06": 5.195, "dielectric_dependent_pbe0": 6.664, "dielectric_dependent_pbe0_with_vibrations": 6.324}, "cations": {"Si": {"anions_around": 4.0, "median_bond_angstrom": 1.62}, "Ta": {"anions_around": 5.389, "median_bond_angstrom": 1.93}}, "largest_force_left_ev_angstrom": 0.037, "structure_from_learned_potential": {"lattice_angstrom": [[11.606, 0.0, 0.0], [0.0, 11.606, 0.0], [0.0, 0.0, 11.606]], "sites_fractional": [["O", 0.3701, 0.8001, 0.5062], ["O", 0.2741, 0.6852, 0.6941], ["O", 0.4358, 0.7538, 0.9877], ["Si", 0.0363, 0.396, 0.9499], ["Si", 0.6678, 0.4224, 0.3262], ["O", 0.9354, 0.739, 0.4132], ["Ta", 0.5559, 0.0367, 0.6506], ["Si", 0.8964, 0.0065, 0.1938], ["O", 0.6053, 0.5078, 0.4144], ["O", 0.4555, 0.0695, 0.7677], ["Ta", 0.3406, 0.5757, 0.2422], ["O", 0.3886, 0.5768, 0.405], ["O", 0.1568, 0.3827, 0.8821], ["Si", 0.5137, 0.2658, 0.1698], ["O", 0.9547, 0.3387, 0.2343], ["O", 0.9637, 0.5105, 0.386], ["O", 0.7666, 0.0388, 0.2397], ["O", 0.7828, 0.6109, 0.5506], ["O", 0.1136, 0.3092, 0.6746], ["O", 0.1894, 0.8092, 0.0672], ["Ta", 0.2902, 0.0002, 0.7913], ["Ta", 0.1188, 0.7394, 0.7534], ["O", 0.0379, 0.5058, 0.0358], ["O", 0.7947, 0.2039, 0.8479], ["O", 0.7067, 0.0873, 0.6751], ["O", 0.4953, 0.1199, 0.5248], ["O", 0.2661, 0.2253, 0.3956], ["O", 0.5818, 0.323, 0.2787], ["Ta", 0.6238, 0.5066, 0.0759], ["O", 0.5292, 0.3566, 0.06], ["Ta", 0.7711, 0.3667, 0.8211], ["O", 0.4309, 0.9368, 0.184], ["Si", 0.5182, 0.6145, 0.4372], ["O", 0.9726, 0.1195, 0.1787], ["Si", 0.9394, 0.7759, 0.2806], ["Ta", 0.4244, 0.8603, 0.3556], ["Ta", 0.3313, 0.1266, 0.5106], ["O", 0.0134, 0.2802, 0.0257], ["O", 0.601, 0.3326, 0.807], ["Ta", 0.9444, 0.6106, 0.5169], ["O", 0.9294, 0.4021, 0.8577], ["O", 0.2325, 0.5943, 0.1229], ["Ta", 0.6116, 0.9984, 0.2036], ["Ta", 0.2483, 0.2954, 0.7723], ["Si", 0.2685, 0.2875, 0.2703], ["Ta", 0.9658, 0.3157, 0.6171], ["O", 0.535, 0.6366, 0.5812], ["O", 0.7574, 0.8226, 0.8961], ["O", 0.545, 0.7349, 0.3756], ["O", 0.6455, 0.6651, 0.0138], ["O", 0.4962, 0.5387, 0.9409], ["O", 0.6474, 0.8842, 0.102], ["O", 0.2761, 0.0216, 0.6209], ["O", 0.9619, 0.9155, 0.2766], ["O", 0.9711, 0.4797, 0.6124], ["O", 0.9617, 0.7823, 0.7863], ["Ta", 0.34, 0.8583, 0.0681], ["Si", 0.5313, 0.6757, 0.9248], ["O", 0.7254, 0.5418, 0.7709], ["O", 0.0578, 0.6866, 0.6062], ["Ta", 0.467, 0.3793, 0.8776], ["O", 0.8041, 0.3483, 0.6658], ["O", 0.1588, 0.2449, 0.1975], ["O", 0.5496, 0.8831, 0.6207], ["O", 0.3427, 0.7528, 0.2506], ["O", 0.7259, 0.4365, 0.9783], ["O", 0.567, 0.9521, 0.351], ["O", 0.3683, 0.2609, 0.9047], ["O", 0.3202, 0.2422, 0.6289], ["O", 0.7825, 0.3692, 0.3811], ["O", 0.382, 0.2437, 0.2009], ["O", 0.341, 0.9946, 0.3985], ["O", 0.5699, 0.1431, 0.1378], ["O", 0.8162, 0.7543, 0.2157], ["O", 0.708, 0.4959, 0.212], ["O", 0.1319, 0.6644, 0.8929], ["O", 0.4799, 0.5494, 0.1734], ["Si", 0.8259, 0.1104, 0.7476], ["Ta", 0.6843, 0.6535, 0.6718], ["O", 0.9773, 0.2941, 0.4572], ["O", 0.3248, 0.9729, 0.9597], ["O", 0.5464, 0.6993, 0.7877], ["O", 0.9263, 0.161, 0.6672], ["Ta", 0.0894, 0.6609, 0.0612], ["O", 0.2761, 0.4262, 0.2767], ["Ta", 0.4129, 0.7562, 0.655], ["Si", 0.8416, 0.8485, 0.7894], ["O", 0.3864, 0.8619, 0.7677], ["Si", 0.026, 0.2455, 0.1589], ["O", 0.9305, 0.7151, 0.0183], ["O", 0.2107, 0.1398, 0.815], ["O", 0.8746, 0.9405, 0.0713], ["O", 0.3666, 0.4257, 0.7637], ["Si", 0.921, 0.3799, 0.3608], ["O", 0.764, 0.7936, 0.6846], ["O", 0.0388, 0.7032, 0.2143], ["O", 0.8655, 0.9846, 0.7883], ["Ta", 0.7973, 0.7982, 0.0547], ["O", 0.1658, 0.8917, 0.78]]}, "structure_after_r2scan": {"lattice_angstrom": [[11.523, -0.064, -0.036], [-0.064, 11.661, -0.094], [-0.036, -0.094, 11.698]], "sites_fractional": [["O", 0.3722, 0.8011, 0.5073], ["O", 0.275, 0.6888, 0.6944], ["O", 0.4351, 0.7543, 0.9842], ["Si", 0.036, 0.3934, 0.9524], ["Si", 0.6653, 0.424, 0.3247], ["O", 0.9377, 0.7367, 0.4116], ["Ta", 0.557, 0.0399, 0.6498], ["Si", 0.8963, 0.0047, 0.1968], ["O", 0.6049, 0.512, 0.4111], ["O", 0.4615, 0.0712, 0.7702], ["Ta", 0.3402, 0.576, 0.2428], ["O", 0.388, 0.5787, 0.4056], ["O", 0.1561, 0.3757, 0.8853], ["Si", 0.5124, 0.2656, 0.1673], ["O", 0.9465, 0.3349, 0.2347], ["O", 0.9647, 0.5085, 0.3845], ["O", 0.7666, 0.0387, 0.2417], ["O", 0.782, 0.6127, 0.5491], ["O", 0.1126, 0.3147, 0.6739], ["O", 0.1902, 0.8087, 0.0652], ["Ta", 0.2955, 0.0006, 0.7888], ["Ta", 0.1187, 0.7388, 0.7563], ["O", 0.0381, 0.5057, 0.0354], ["O", 0.7974, 0.2056, 0.8475], ["O", 0.7093, 0.0881, 0.6743], ["O", 0.496, 0.1231, 0.5246], ["O", 0.2748, 0.2255, 0.3925], ["O", 0.5765, 0.3243, 0.2788], ["Ta", 0.6234, 0.5069, 0.0753], ["O", 0.5306, 0.3561, 0.0599], ["Ta", 0.771, 0.3664, 0.82], ["O", 0.4298, 0.9351, 0.1833], ["Si", 0.5187, 0.6178, 0.4368], ["O", 0.9729, 0.1172, 0.1781], ["Si", 0.9395, 0.7766, 0.2811], ["Ta", 0.4238, 0.8588, 0.3568], ["Ta", 0.3329, 0.1247, 0.5083], ["O", 0.0101, 0.2804, 0.0285], ["O", 0.6007, 0.3296, 0.8054], ["Ta", 0.9436, 0.6105, 0.5147], ["O", 0.9295, 0.4026, 0.8596], ["O", 0.2301, 0.5946, 0.1258], ["Ta", 0.6101, 0.9987, 0.2037], ["Ta", 0.2466, 0.2929, 0.771], ["Si", 0.27, 0.2873, 0.2693], ["Ta", 0.9638, 0.3163, 0.6148], ["O", 0.5366, 0.6398, 0.5797], ["O", 0.7577, 0.8275, 0.899], ["O", 0.5464, 0.7372, 0.3762], ["O", 0.6453, 0.6652, 0.0129], ["O", 0.494, 0.5376, 0.9411], ["O", 0.6469, 0.8837, 0.1034], ["O", 0.285, 0.0183, 0.6211], ["O", 0.9605, 0.9163, 0.2813], ["O", 0.9664, 0.479, 0.6075], ["O", 0.9635, 0.7864, 0.7933], ["Ta", 0.3409, 0.8615, 0.0629], ["Si", 0.5299, 0.6737, 0.924], ["O", 0.7296, 0.5415, 0.7692], ["O", 0.0543, 0.6868, 0.6097], ["Ta", 0.4678, 0.3766, 0.8781], ["O", 0.802, 0.3458, 0.6655], ["O", 0.1544, 0.2478, 0.202], ["O", 0.5503, 0.8864, 0.6221], ["O", 0.3419, 0.7511, 0.2547], ["O", 0.7241, 0.4393, 0.9751], ["O", 0.5658, 0.954, 0.3499], ["O", 0.3682, 0.2592, 0.9043], ["O", 0.3154, 0.2387, 0.6277], ["O", 0.7786, 0.371, 0.3824], ["O", 0.3786, 0.2431, 0.1929], ["O", 0.3379, 0.9919, 0.3991], ["O", 0.5704, 0.1432, 0.139], ["O", 0.8155, 0.7535, 0.215], ["O", 0.7078, 0.4927, 0.2104], ["O", 0.1319, 0.6628, 0.8929], ["O", 0.4796, 0.5517, 0.1721], ["Si", 0.8288, 0.1118, 0.7478], ["Ta", 0.6865, 0.6526, 0.6735], ["O", 0.9741, 0.293, 0.4555], ["O", 0.3266, 0.9752, 0.9581], ["O", 0.5471, 0.6962, 0.7882], ["O", 0.9287, 0.1622, 0.6671], ["Ta", 0.0883, 0.6614, 0.0605], ["O", 0.2799, 0.4253, 0.2764], ["Ta", 0.4153, 0.7582, 0.6549], ["Si", 0.8429, 0.8518, 0.7939], ["O", 0.3918, 0.8633, 0.7698], ["Si", 0.022, 0.2449, 0.16], ["O", 0.9281, 0.7116, 0.018], ["O", 0.2101, 0.1375, 0.8096], ["O", 0.8761, 0.9355, 0.0759], ["O", 0.3668, 0.4214, 0.7644], ["Si", 0.918, 0.3786, 0.3611], ["O", 0.7654, 0.7932, 0.6893], ["O", 0.0394, 0.707, 0.2126], ["O", 0.8669, 0.9875, 0.7901], ["Ta", 0.7947, 0.795, 0.0555], ["O", 0.1704, 0.8902, 0.7803]]}, "run_times": ["r²SCAN and HSE06 on the channel's crystal in our DFT code (8 atoms): 120 s on 16 vCPUs (Intel Xeon).", "melt, quench and vibrations of the glass with PET-MAD, 6 runs (99 atoms): 1,942 to 2,043 s each on 4 vCPUs (AMD EPYC).", "r²SCAN relaxation of the glass in our DFT code, 6 runs (99 atoms): 217 to 488 s each on 16 vCPUs (AMD EPYC, Intel Xeon).", "levels of the glass in our DFT code, once with HSE06 and twice with dielectric-dependent PBE0, 6 runs (99 atoms): 219 to 528 s each on 16 vCPUs (AMD EPYC, Intel Xeon).", "melt and quench of the insulator on the channel with PET-MAD, 10 runs (226 atoms): 514 to 2,486 s each on 16 vCPUs (AMD EPYC, Intel Xeon).", "r²SCAN relaxation of the stack in our DFT code, 10 runs (226 atoms): 170 to 491 s each on 16 vCPUs (AMD EPYC, Intel Xeon)."]}